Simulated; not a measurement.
{"formula": "TiSe2", "space_group": "P-3m1", "property": "shifts of the vibrations at Γ with pressure", "method": {"name": "harmonic modes at Γ, from force constants by displacements in r²SCAN+rVV10, in cells with 2% less and more volume, with the shape and atoms relaxed", "program": "The DFT code, with our own scripts for the modes and their slopes", "known_error": "In our only test on a metal, Sb, the slope was nearly twice the measured one, while in 14 insulators without moments, half of 62 measured slopes, all under 10 cm⁻¹ per GPa, were met within 0.4."}, "notes": ["A Grüneisen parameter is −d ln ν/d ln V, and a slope is that times the frequency over the bulk modulus, both at zero pressure and 0 K.", "In our tests, two codes' Grüneisen parameters differed by up to 0.15 for lines above 170 cm⁻¹, and mostly by up to 0.4 for those from 90 to 150, and none under 90 was compared. For a line near 90 cm⁻¹ that pressure softens fast, they were −5.9 and −4.4.", "The k-points can move a metal's low modes far: in our tests a denser mesh raised one by half in one metal, and made a large imaginary one real in another."], "caution": "Some of these results are doubtful; see the notes after them.", "structure": {"cell": {"a": 3.543, "c": 6.083}, "sites": [["Ti", "1a", 0, 0, 0], ["Se", "2d", "1/3", "2/3", 0.2501]], "relaxed_in": "r²SCAN+rVV10", "starting_structure": "a measured one from the Crystallography Open Database"}, "values": {"highest_mode_slope_cm-1_per_GPa": 6.3, "highest_mode_gruneisen_parameter": 0.63, "least_gruneisen_parameter_of_modes_from_50_cm-1": 0.5, "modes": [{"frequency_cm-1": 132, "symmetry": "Eu", "allowed_in": "infrared", "gruneisen_parameter": 2.4, "slope_cm-1_per_GPa": 10.4, "kinetic_energy_and_motion": "Ti 77%, Se 23%; stretches Ti–Se"}, {"frequency_cm-1": 144, "symmetry": "Eg", "allowed_in": "Raman", "gruneisen_parameter": 0.5, "slope_cm-1_per_GPa": 2.1, "kinetic_energy_and_motion": "Se 100%"}, {"frequency_cm-1": 203, "symmetry": "A1g", "allowed_in": "Raman", "gruneisen_parameter": 0.68, "slope_cm-1_per_GPa": 4.6, "kinetic_energy_and_motion": "Se 100%"}, {"frequency_cm-1": 302, "symmetry": "A2u", "allowed_in": "infrared", "gruneisen_parameter": 0.63, "slope_cm-1_per_GPa": 6.3, "kinetic_energy_and_motion": "Ti 77%, Se 23%; stretches Ti–Se"}], "bulk_modulus_GPa": 30, "percent_change_of_axes_for_1_percent_of_volume": {"a": 0.15, "c": 0.7}}, "ground_state": {"method": "r²SCAN+rVV10", "program": "dft", "energy_above_hull_meV_per_atom": 0, "magnetic_order": "none"}, "notes_on_the_results": {"notes": ["If it's really a metal, free electrons largely hide the infrared lines.", "Its harmonic spectrum, by frozen waves, has a mode of 46i cm⁻¹ at L, so the crystal may distort at 0 K, and all of this is for the undistorted structure.", "The remaining notes are on the crystal's structure and ground state.", "Only estimates put some other structures of this formula higher, so one may still be lower. They rest on stored DFT results in the DFT code's r²SCAN, shifted by a fit to the scale of the DFT code's r²SCAN+rVV10. Only the shift depends on structures that a learned potential relaxed."]}, "run_times": {"this_property": ["r²SCAN+rVV10 relaxation in a fixed cell, 5 runs (3 atoms, 3,600 k-points): from 6 s (1 step) to 15 s (3 steps) on 16 vCPUs (AMD EPYC), summing to 58 s.", "r²SCAN+rVV10 finite-difference Γ-point phonons with their ground state, 3 runs (3 atoms, 3,600 k-points): 28 to 87 s each on 16 vCPUs (AMD EPYC), summing to 2.8 min.", "Together these used 61 vCPU-minutes."]}}